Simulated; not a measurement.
{"formula": "Ti2Nb3Si4", "space_group": "P2_1/c", "property": "Bader charges", "method": {"name": "r²SCAN, with Bader's analysis of the density", "program": "our DFT code", "known_error": "In our tests on over 100 crystals, our DFT code's and VASP's mean charges of an element differed by 0.01 e in the median, and by about 0.3 e at most, in perchlorates, where our DFT code's match a calculation with all the electrons."}, "notes": ["Sites are numbered by element in the order of the structure's list, and are given only where an element's atoms differ by 0.05 e or more.", "A Bader charge is not an oxidation state: in a salt it's usually smaller, and in an alloy it also counts how the atoms share the space.", "Our own script averages the atoms' charges, and gives any maximum of the density on a bond between two like atoms of a non-metal or metalloid to those atoms.", "Electrons between the atoms, as in an electride, count as an atom's unless the density has a maximum there."], "structure": {"cell": {"a": 6.748, "b": 6.776, "c": 6.563, "beta": 109.3}, "sites": [["Ti", "4e", 0.3135, 0.172, 0.4393], ["Nb", "2a", 0, 0, 0], ["Nb", "4e", 0.2494, 0.6816, 0.2554], ["Si", "4e", 0.0207, 0.1279, 0.6301], ["Si", "4e", 0.4257, 0.5282, 0.6489]], "relaxed_in": "r²SCAN", "starting_structure": "a calculated one from the Alexandria database"}, "values": {"mean_charges_e": {"Ti": 1.33, "Nb": 0.76, "Si": -1.24}, "charges_of_unlike_sites_e": {"Si1": -1.2, "Si2": -1.27}, "mean_basin_volumes_Å3": {"Ti": 11.3, "Nb": 14.7, "Si": 18.7}}, "ground_state": {"method": "r²SCAN", "program": "our DFT code", "energy_above_hull_meV_per_atom": 47, "magnetic_order": "none"}, "run_times": {"this_property": ["Our DFT code, r²SCAN single point with Bader charges (18 atoms, 336 k-points): 33 s on 16 vCPUs (AMD EPYC)."]}}